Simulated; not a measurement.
{"formula": "RbK2AlP2", "space_group": "Ibam", "property": "refractive index and optical absorption", "method": {"name": "r²SCAN+rVV10 by independent particles, moved to HSE06's gap, without excitons, local fields, phonons or spin–orbit coupling", "program": "dft", "known_error": "In our tests on 54 crystals with direct gaps over 1.2 eV, it missed the refractive index measured below the gap by 3% on average, while Abbe numbers were about a quarter too high, and absorption near the edge was often only half the measured."}, "notes": ["The onsets share the error of HSE06's gap. In our tests on 150 semiconductors to which it gave 1 to 4 eV, HSE06 missed the measured gap by 0.3 eV on average, and was up to about 1 eV too narrow in ionic ones."], "caution": "Some of these results are doubtful; see the notes after them.", "values": {"refractive_index_at_long_wavelengths": 2.38, "electronic_permittivity": 5.68, "refractive_index_at_589_nm": 2.84, "refractive_index_at_589_nm_by_polarisation": {"along a": 2.96, "along b": 2.83, "along c": 2.74}, "birefringence_at_long_wavelengths": 0.07, "birefringence_at_589_nm": 0.215, "abbe_number": null, "onset_of_direct_absorption_at_1_per_μm_eV": 1.9, "onset_above_band_gap_eV": 0.51, "onset_of_direct_absorption_at_10_per_μm_eV": 2.35, "direct_absorption_at_589_nm_per_μm": 5.0, "efficiency_of_an_ideal_solar_cell_0.5_μm_thick_by_direct_absorption_percent": 17.0}, "structure": {"cell": {"a": 8.025, "b": 13.774, "c": 6.449}, "sites": [["Rb", "4a", 0, 0, 0.25], ["K", "8j", 0.193, 0.3162, 0], ["Al", "4b", 0.5, 0, 0.25], ["P", "8j", 0.1679, 0.5904, 0]], "relaxed_in": "r²SCAN+rVV10", "starting_structure": "a calculated one, made by putting other elements into a structure from the Materials Project or the Crystallography Open Database and relaxing it with the learned potential PET-OMat"}, "ground_state": {"method": "r²SCAN+rVV10", "program": "dft", "energy_above_hull_meV_per_atom": 23, "magnetic_order": "none"}, "notes_on_the_results": {"notes": ["Every transition is moved up by 0.42 eV, which makes the least direct gap 1.39 eV, as in HSE06. That is also its band gap.", "The transition across r²SCAN+rVV10's least direct gap, at Γ, is forbidden or nearly so: its Kane energy 2|p|²/m is under 0.01 eV. The first transition at that point whose mean Kane energy is 1 eV or more lies 0.49 eV higher.", "Direct absorption that is under 1 per μm, but can still matter in a thick piece, begins at the least direct gap of 1.39 eV.", "Some polarisation reaches 1 per μm at 1.87 eV, and at 1.97 eV all of them do, a spread of 0.10 eV. By axis, it is first reached at 1.87 eV along a, 1.90 eV along b and 1.97 eV along c.", "Up to 8 eV, the mean ε₂, smoothed by 0.1 eV, has peaks of 5.5 at 3.4 eV and 9.0 at 5.1 eV.", "Light of 589 nm lies above the direct gap, so the index there is the real part of a complex one, which we haven't tested and which can change fast with the wavelength. The mean index rises by 0.0505 from 656 to 486 nm, for an Abbe number of 36.5, which doesn't count, since the crystal absorbs at or near those wavelengths.", "Sunlight (AM1.5G) offers 33.4 mA/cm² above the band gap of 1.39 eV, of which a film 500 nm thick on a mirror, with no reflection at its front, absorbs 17.2. With only the radiative loss of a perfect absorber with that gap, a film's efficiency would be 17.0%.", "The remaining notes are on the crystal's structure and ground state.", "At its size, the gap in r²SCAN+rVV10 is typically 20 to 40% too narrow, by our tests, and can be under half the real one."]}, "run_times": {"this_property": ["HSE06 single point with band energies (12 atoms, 48 k-points, bands at 4 k-points): 12 s on 16 vCPUs (AMD EPYC).", "r²SCAN+rVV10 single point with independent-particle optics (12 atoms, 120 k-points, 60-point k-mesh for the optics, 103 bands, k·p interpolation between the k-points): 59 s on 4 vCPUs (Intel Xeon).", "r²SCAN+rVV10 single point with independent-particle optics (12 atoms, 120 k-points, 1 k-point for the optics, 20 empty bands): 41 s on 4 vCPUs (Intel Xeon).", "Together these used 9.9 vCPU-minutes."]}}